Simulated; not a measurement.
{"series": "Si on the C site of 4H-SiC in a stack of SiO₂ on 4H-SiC(1-100), by its depth at interface 1, 4H-SiC(1-100) under SiO₂", "what_changes": "its depth, and with it the local bonds and strain, and the potential of any built-in field, which in a glass is an accident of this small cell", "about": "These values are gathered from the members' own records, and the series may have further members that aren't given here. A pair of members is compared in the methods that have both. The methods disagree on it if two put it in opposite orders, each by more than any stated margin, and it's otherwise too close to tell if one is within that margin. Signs are counted likewise. A percentage is null where the mean size is within the margin. Agreement between methods doesn't show that they're right.", "quantities": [{"quantity": "the level +2/+1, in eV over the valence edge of 4H-SiC", "methods_and_checks": ["Plane-wave PAW DFT, with waves that fade out about a cutoff of 510 eV and end at 561, the one k-point (¼, ¼, ¼) and 0.01 eV of Gaussian smearing. The meta-GGA r²SCAN and the screened hybrid HSE06 each relaxed all the atoms, at a fixed lattice. Each cell is a periodic stack of 200 to 350 atoms or so, and a charge's images are corrected for in a model of layered dielectrics. Each charge has the lowest form that a search found near that site with the charge kept at the defect. Where a level lies outside the stack's gap, one of its charges is only metastable, and may lie several eV over a form that gives its carrier to the bands. A layer's band edges are calculated apart, in the same functional on a k-mesh, and lined up by the potential at its inner atoms. They are the bulk material's, and lack a thin layer's confinement, though a monolayer's are those of the lone sheet. A crystal's have r²SCAN's shift from spin–orbit coupling, which nothing else has, and a glass's lie in the tails of its bands. Against 10 measured levels of dangling bonds at Si and SiC under SiO₂, HSE06 was 0.58 eV off on average (28% of the gap). That failed our check, as it did no better between like cases than predicting no change. On Si its +1/0 levels were on average 0.31 eV too low (28%), and its 0/−1 levels 0.13 eV too high (12%). On SiC those of a C adatom over a second-layer C, which may not be the measured centre, were 2.01 eV too high (62%). On the hollow site, which was tried afterwards, its +1/0 level was 0.43 eV too low (13%), and its 0/−1 level 0.92 eV too high (28%). Against 46 measured levels of main-group defects in bulk crystals, placed in the middle of such stacks' channels, HSE06 gave a value for 43, and was 0.13 eV off on average (7% of the gap). That missed our marks, but beat predicting no change between like cases. Against 24 measured levels of transition metals placed likewise, HSE06 was 0.18 eV off on average (13% of the gap). That passed our check. Against 9 measured levels in insulators, which are less surely assigned, HSE06 gave a value for 7, and was 0.54 eV off on average (8% of the insulator's calculated gap), mostly too low. That missed our marks, but beat predicting no change between like cases. Against 36 measured valence offsets at insulators, HSE06 was 0.73 eV off on average (36% of their size), mostly too low. That missed our marks, but beat predicting no change between like cases. HSE06's isotropic hyperfine couplings were a median of 22% from 9 measured ones. That missed our marks, but beat predicting no change between like cases."], "members": [{"member": "5.6 Å into the 4H-SiC from interface 1, 4H-SiC(1-100) under SiO₂ (at C93, which was bonded to four Si)", "HSE06": -0.07, "HISS": 0.03, "TASK": -0.21, "r²SCAN": -0.14}, {"member": "1.9 Å into the 4H-SiC from interface 1, 4H-SiC(1-100) under SiO₂ (at C130, which was bonded to four Si)", "HSE06": -0.45, "HISS": -0.4, "TASK": -0.49}, {"member": "0.7 Å into the 4H-SiC from interface 1, 4H-SiC(1-100) under SiO₂ (at C143, which was bonded to four Si)", "note": "In HSE06 these atoms have left their sites in the clean stack, by up to 2.1 Å: in charge +4 and +3, O242; in charge +2, +1 and 0, Si169 and O242. The energies and levels of such a charge include that rearrangement.", "HSE06": 0.65, "HISS": 0.93, "TASK": 0.31, "r²SCAN": 0.19}, {"member": "0.2 Å into the amorphous SiO₂ from interface 1, 4H-SiC(1-100) under SiO₂ (at C155, which was bonded to three Si and one O)", "note": "In r²SCAN the search found a lower electronic state for charge +2, whose energy is given without a relaxation of its own. In HSE06 these atoms have left their sites in the clean stack, by up to 1.7 Å: in charge +2, O200. The energies and levels of such a charge include that rearrangement.", "HSE06": -0.22, "HISS": 0.05, "TASK": -0.92, "r²SCAN": -0.32}], "agreement": {"margin": 0.05, "HISS against HSE06": {"on_each_member's_sign": {"agree": 2, "disagree": 0, "too_close_to_tell": 2}, "on_each_pair's_order": {"agree": 5, "disagree": 0, "too_close_to_tell": 1}, "mean_difference": 0.175, "mean_absolute_difference_as_percent_of_the_mean_size": 50.4, "mean_absolute_difference_in_changes_between_members_as_percent_of_their_mean_size": 24.9}, "TASK against HSE06": {"on_each_member's_sign": {"agree": 4, "disagree": 0}, "on_each_pair's_order": {"agree": 5, "disagree": 1}, "mean_difference": -0.305, "mean_absolute_difference_as_percent_of_the_mean_size": 87.8, "mean_absolute_difference_in_changes_between_members_as_percent_of_their_mean_size": 63.2}, "r²SCAN against HSE06": {"on_each_member's_sign": {"agree": 3, "disagree": 0}, "on_each_pair's_order": {"agree": 3, "disagree": 0}, "mean_difference": -0.21, "mean_absolute_difference_as_percent_of_the_mean_size": 67.0, "mean_absolute_difference_in_changes_between_members_as_percent_of_their_mean_size": 44.8}}}, {"quantity": "the level +1/0, in eV over the valence edge of 4H-SiC", "methods_and_checks": ["Plane-wave PAW DFT, with waves that fade out about a cutoff of 510 eV and end at 561, the one k-point (¼, ¼, ¼) and 0.01 eV of Gaussian smearing. The meta-GGA r²SCAN and the screened hybrid HSE06 each relaxed all the atoms, at a fixed lattice. Each cell is a periodic stack of 200 to 350 atoms or so, and a charge's images are corrected for in a model of layered dielectrics. Each charge has the lowest form that a search found near that site with the charge kept at the defect. Where a level lies outside the stack's gap, one of its charges is only metastable, and may lie several eV over a form that gives its carrier to the bands. A layer's band edges are calculated apart, in the same functional on a k-mesh, and lined up by the potential at its inner atoms. They are the bulk material's, and lack a thin layer's confinement, though a monolayer's are those of the lone sheet. A crystal's have r²SCAN's shift from spin–orbit coupling, which nothing else has, and a glass's lie in the tails of its bands. Against 10 measured levels of dangling bonds at Si and SiC under SiO₂, HSE06 was 0.58 eV off on average (28% of the gap). That failed our check, as it did no better between like cases than predicting no change. On Si its +1/0 levels were on average 0.31 eV too low (28%), and its 0/−1 levels 0.13 eV too high (12%). On SiC those of a C adatom over a second-layer C, which may not be the measured centre, were 2.01 eV too high (62%). On the hollow site, which was tried afterwards, its +1/0 level was 0.43 eV too low (13%), and its 0/−1 level 0.92 eV too high (28%). Against 46 measured levels of main-group defects in bulk crystals, placed in the middle of such stacks' channels, HSE06 gave a value for 43, and was 0.13 eV off on average (7% of the gap). That missed our marks, but beat predicting no change between like cases. Against 24 measured levels of transition metals placed likewise, HSE06 was 0.18 eV off on average (13% of the gap). That passed our check. Against 9 measured levels in insulators, which are less surely assigned, HSE06 gave a value for 7, and was 0.54 eV off on average (8% of the insulator's calculated gap), mostly too low. That missed our marks, but beat predicting no change between like cases. Against 36 measured valence offsets at insulators, HSE06 was 0.73 eV off on average (36% of their size), mostly too low. That missed our marks, but beat predicting no change between like cases. HSE06's isotropic hyperfine couplings were a median of 22% from 9 measured ones. That missed our marks, but beat predicting no change between like cases."], "members": [{"member": "5.6 Å into the 4H-SiC from interface 1, 4H-SiC(1-100) under SiO₂ (at C93, which was bonded to four Si)", "HSE06": 0.42, "HISS": 0.61, "TASK": 0.14, "r²SCAN": 0.17}, {"member": "1.9 Å into the 4H-SiC from interface 1, 4H-SiC(1-100) under SiO₂ (at C130, which was bonded to four Si)", "HSE06": 0.25, "HISS": 0.43, "TASK": 0.01, "r²SCAN": 0.0}, {"member": "0.7 Å into the 4H-SiC from interface 1, 4H-SiC(1-100) under SiO₂ (at C143, which was bonded to four Si)", "note": "In HSE06 these atoms have left their sites in the clean stack, by up to 2.1 Å: in charge +4 and +3, O242; in charge +2, +1 and 0, Si169 and O242. The energies and levels of such a charge include that rearrangement.", "HSE06": 0.69, "HISS": 0.91, "TASK": 0.3, "r²SCAN": 0.35}, {"member": "0.2 Å into the amorphous SiO₂ from interface 1, 4H-SiC(1-100) under SiO₂ (at C155, which was bonded to three Si and one O)", "note": "In r²SCAN the search found a lower electronic state for charge +2, whose energy is given without a relaxation of its own. In HSE06 these atoms have left their sites in the clean stack, by up to 1.7 Å: in charge +2, O200. The energies and levels of such a charge include that rearrangement.", "HSE06": 0.5, "HISS": 0.7, "TASK": 0.27, "r²SCAN": 0.24}], "agreement": {"margin": 0.05, "HISS against HSE06": {"on_each_member's_sign": {"agree": 4, "disagree": 0}, "on_each_pair's_order": {"agree": 6, "disagree": 0}, "mean_difference": 0.198, "mean_absolute_difference_as_percent_of_the_mean_size": 42.5, "mean_absolute_difference_in_changes_between_members_as_percent_of_their_mean_size": 9.3}, "TASK against HSE06": {"on_each_member's_sign": {"agree": 3, "disagree": 0, "too_close_to_tell": 1}, "on_each_pair's_order": {"agree": 5, "disagree": 0, "too_close_to_tell": 1}, "mean_difference": -0.285, "mean_absolute_difference_as_percent_of_the_mean_size": 61.3, "mean_absolute_difference_in_changes_between_members_as_percent_of_their_mean_size": 37.1}, "r²SCAN against HSE06": {"on_each_member's_sign": {"agree": 3, "disagree": 0, "too_close_to_tell": 1}, "on_each_pair's_order": {"agree": 6, "disagree": 0}, "mean_difference": -0.275, "mean_absolute_difference_as_percent_of_the_mean_size": 59.1, "mean_absolute_difference_in_changes_between_members_as_percent_of_their_mean_size": 20.0}}}, {"quantity": "the formation energy of charge +2, in eV, with atoms exchanged with their elements and the Fermi level at the valence edge of 4H-SiC", "methods_and_checks": ["Plane-wave PAW DFT, with waves that fade out about a cutoff of 510 eV and end at 561, the one k-point (¼, ¼, ¼) and 0.01 eV of Gaussian smearing. The meta-GGA r²SCAN and the screened hybrid HSE06 each relaxed all the atoms, at a fixed lattice. Each cell is a periodic stack of 200 to 350 atoms or so, and a charge's images are corrected for in a model of layered dielectrics. Each charge has the lowest form that a search found near that site with the charge kept at the defect. Where a level lies outside the stack's gap, one of its charges is only metastable, and may lie several eV over a form that gives its carrier to the bands. A layer's band edges are calculated apart, in the same functional on a k-mesh, and lined up by the potential at its inner atoms. They are the bulk material's, and lack a thin layer's confinement, though a monolayer's are those of the lone sheet. A crystal's have r²SCAN's shift from spin–orbit coupling, which nothing else has, and a glass's lie in the tails of its bands. Against 10 measured levels of dangling bonds at Si and SiC under SiO₂, HSE06 was 0.58 eV off on average (28% of the gap). That failed our check, as it did no better between like cases than predicting no change. On Si its +1/0 levels were on average 0.31 eV too low (28%), and its 0/−1 levels 0.13 eV too high (12%). On SiC those of a C adatom over a second-layer C, which may not be the measured centre, were 2.01 eV too high (62%). On the hollow site, which was tried afterwards, its +1/0 level was 0.43 eV too low (13%), and its 0/−1 level 0.92 eV too high (28%). Against 46 measured levels of main-group defects in bulk crystals, placed in the middle of such stacks' channels, HSE06 gave a value for 43, and was 0.13 eV off on average (7% of the gap). That missed our marks, but beat predicting no change between like cases. Against 24 measured levels of transition metals placed likewise, HSE06 was 0.18 eV off on average (13% of the gap). That passed our check. Against 9 measured levels in insulators, which are less surely assigned, HSE06 gave a value for 7, and was 0.54 eV off on average (8% of the insulator's calculated gap), mostly too low. That missed our marks, but beat predicting no change between like cases. Against 36 measured valence offsets at insulators, HSE06 was 0.73 eV off on average (36% of their size), mostly too low. That missed our marks, but beat predicting no change between like cases. HSE06's isotropic hyperfine couplings were a median of 22% from 9 measured ones. That missed our marks, but beat predicting no change between like cases."], "members": [{"member": "5.6 Å into the 4H-SiC from interface 1, 4H-SiC(1-100) under SiO₂ (at C93, which was bonded to four Si)", "HSE06": 4.2, "HISS": 4.06, "r²SCAN": 4.62}, {"member": "1.9 Å into the 4H-SiC from interface 1, 4H-SiC(1-100) under SiO₂ (at C130, which was bonded to four Si)", "HSE06": 4.21, "HISS": 4.1}, {"member": "0.7 Å into the 4H-SiC from interface 1, 4H-SiC(1-100) under SiO₂ (at C143, which was bonded to four Si)", "note": "In HSE06 these atoms have left their sites in the clean stack, by up to 2.1 Å: in charge +4 and +3, O242; in charge +2, +1 and 0, Si169 and O242. The energies and levels of such a charge include that rearrangement.", "HSE06": 2.18, "HISS": 1.77, "r²SCAN": 3.07}, {"member": "0.2 Å into the amorphous SiO₂ from interface 1, 4H-SiC(1-100) under SiO₂ (at C155, which was bonded to three Si and one O)", "note": "In r²SCAN the search found a lower electronic state for charge +2, whose energy is given without a relaxation of its own. In HSE06 these atoms have left their sites in the clean stack, by up to 1.7 Å: in charge +2, O200. The energies and levels of such a charge include that rearrangement.", "HSE06": 0.29, "HISS": -0.21, "r²SCAN": 0.62}], "agreement": {"margin": 0.05, "all methods": {"on_each_member's_sign": {"agree": 3, "disagree": 1}, "on_each_pair's_order": {"agree": 5, "disagree": 0, "too_close_to_tell": 1}}, "HISS against HSE06": {"on_each_member's_sign": {"agree": 3, "disagree": 1}, "on_each_pair's_order": {"agree": 5, "disagree": 0, "too_close_to_tell": 1}, "mean_difference": -0.29, "mean_absolute_difference_as_percent_of_the_mean_size": 10.7, "mean_absolute_difference_in_changes_between_members_as_percent_of_their_mean_size": 10.4}, "r²SCAN against HSE06": {"on_each_member's_sign": {"agree": 3, "disagree": 0}, "on_each_pair's_order": {"agree": 3, "disagree": 0}, "mean_difference": 0.547, "mean_absolute_difference_as_percent_of_the_mean_size": 24.6, "mean_absolute_difference_in_changes_between_members_as_percent_of_their_mean_size": 14.3}}}, {"quantity": "the formation energy of charge +1, in eV, with atoms exchanged with their elements and the Fermi level at the valence edge of 4H-SiC", "methods_and_checks": ["Plane-wave PAW DFT, with waves that fade out about a cutoff of 510 eV and end at 561, the one k-point (¼, ¼, ¼) and 0.01 eV of Gaussian smearing. The meta-GGA r²SCAN and the screened hybrid HSE06 each relaxed all the atoms, at a fixed lattice. Each cell is a periodic stack of 200 to 350 atoms or so, and a charge's images are corrected for in a model of layered dielectrics. Each charge has the lowest form that a search found near that site with the charge kept at the defect. Where a level lies outside the stack's gap, one of its charges is only metastable, and may lie several eV over a form that gives its carrier to the bands. A layer's band edges are calculated apart, in the same functional on a k-mesh, and lined up by the potential at its inner atoms. They are the bulk material's, and lack a thin layer's confinement, though a monolayer's are those of the lone sheet. A crystal's have r²SCAN's shift from spin–orbit coupling, which nothing else has, and a glass's lie in the tails of its bands. Against 10 measured levels of dangling bonds at Si and SiC under SiO₂, HSE06 was 0.58 eV off on average (28% of the gap). That failed our check, as it did no better between like cases than predicting no change. On Si its +1/0 levels were on average 0.31 eV too low (28%), and its 0/−1 levels 0.13 eV too high (12%). On SiC those of a C adatom over a second-layer C, which may not be the measured centre, were 2.01 eV too high (62%). On the hollow site, which was tried afterwards, its +1/0 level was 0.43 eV too low (13%), and its 0/−1 level 0.92 eV too high (28%). Against 46 measured levels of main-group defects in bulk crystals, placed in the middle of such stacks' channels, HSE06 gave a value for 43, and was 0.13 eV off on average (7% of the gap). That missed our marks, but beat predicting no change between like cases. Against 24 measured levels of transition metals placed likewise, HSE06 was 0.18 eV off on average (13% of the gap). That passed our check. Against 9 measured levels in insulators, which are less surely assigned, HSE06 gave a value for 7, and was 0.54 eV off on average (8% of the insulator's calculated gap), mostly too low. That missed our marks, but beat predicting no change between like cases. Against 36 measured valence offsets at insulators, HSE06 was 0.73 eV off on average (36% of their size), mostly too low. That missed our marks, but beat predicting no change between like cases. HSE06's isotropic hyperfine couplings were a median of 22% from 9 measured ones. That missed our marks, but beat predicting no change between like cases."], "members": [{"member": "5.6 Å into the 4H-SiC from interface 1, 4H-SiC(1-100) under SiO₂ (at C93, which was bonded to four Si)", "HSE06": 4.13, "HISS": 4.09, "r²SCAN": 4.49}, {"member": "1.9 Å into the 4H-SiC from interface 1, 4H-SiC(1-100) under SiO₂ (at C130, which was bonded to four Si)", "HSE06": 3.76, "HISS": 3.7, "r²SCAN": 4.11}, {"member": "0.7 Å into the 4H-SiC from interface 1, 4H-SiC(1-100) under SiO₂ (at C143, which was bonded to four Si)", "note": "In HSE06 these atoms have left their sites in the clean stack, by up to 2.1 Å: in charge +4 and +3, O242; in charge +2, +1 and 0, Si169 and O242. The energies and levels of such a charge include that rearrangement.", "HSE06": 2.83, "HISS": 2.71, "r²SCAN": 3.26}, {"member": "0.2 Å into the amorphous SiO₂ from interface 1, 4H-SiC(1-100) under SiO₂ (at C155, which was bonded to three Si and one O)", "note": "In r²SCAN the search found a lower electronic state for charge +2, whose energy is given without a relaxation of its own. In HSE06 these atoms have left their sites in the clean stack, by up to 1.7 Å: in charge +2, O200. The energies and levels of such a charge include that rearrangement.", "HSE06": 0.07, "HISS": -0.16, "r²SCAN": 0.3}], "agreement": {"margin": 0.05, "all methods": {"on_each_member's_sign": {"agree": 3, "disagree": 1}, "on_each_pair's_order": {"agree": 6, "disagree": 0}}, "HISS against HSE06": {"on_each_member's_sign": {"agree": 3, "disagree": 1}, "on_each_pair's_order": {"agree": 6, "disagree": 0}, "mean_difference": -0.112, "mean_absolute_difference_as_percent_of_the_mean_size": 4.2, "mean_absolute_difference_in_changes_between_members_as_percent_of_their_mean_size": 4.8}, "r²SCAN against HSE06": {"on_each_member's_sign": {"agree": 4, "disagree": 0}, "on_each_pair's_order": {"agree": 6, "disagree": 0}, "mean_difference": 0.343, "mean_absolute_difference_as_percent_of_the_mean_size": 12.7, "mean_absolute_difference_in_changes_between_members_as_percent_of_their_mean_size": 4.7}}}, {"quantity": "the formation energy of charge 0, in eV, with atoms exchanged with their elements", "methods_and_checks": ["Plane-wave PAW DFT, with waves that fade out about a cutoff of 510 eV and end at 561, the one k-point (¼, ¼, ¼) and 0.01 eV of Gaussian smearing. The meta-GGA r²SCAN and the screened hybrid HSE06 each relaxed all the atoms, at a fixed lattice. Each cell is a periodic stack of 200 to 350 atoms or so, and a charge's images are corrected for in a model of layered dielectrics. Each charge has the lowest form that a search found near that site with the charge kept at the defect. Where a level lies outside the stack's gap, one of its charges is only metastable, and may lie several eV over a form that gives its carrier to the bands. A layer's band edges are calculated apart, in the same functional on a k-mesh, and lined up by the potential at its inner atoms. They are the bulk material's, and lack a thin layer's confinement, though a monolayer's are those of the lone sheet. A crystal's have r²SCAN's shift from spin–orbit coupling, which nothing else has, and a glass's lie in the tails of its bands. Against 10 measured levels of dangling bonds at Si and SiC under SiO₂, HSE06 was 0.58 eV off on average (28% of the gap). That failed our check, as it did no better between like cases than predicting no change. On Si its +1/0 levels were on average 0.31 eV too low (28%), and its 0/−1 levels 0.13 eV too high (12%). On SiC those of a C adatom over a second-layer C, which may not be the measured centre, were 2.01 eV too high (62%). On the hollow site, which was tried afterwards, its +1/0 level was 0.43 eV too low (13%), and its 0/−1 level 0.92 eV too high (28%). Against 46 measured levels of main-group defects in bulk crystals, placed in the middle of such stacks' channels, HSE06 gave a value for 43, and was 0.13 eV off on average (7% of the gap). That missed our marks, but beat predicting no change between like cases. Against 24 measured levels of transition metals placed likewise, HSE06 was 0.18 eV off on average (13% of the gap). That passed our check. Against 9 measured levels in insulators, which are less surely assigned, HSE06 gave a value for 7, and was 0.54 eV off on average (8% of the insulator's calculated gap), mostly too low. That missed our marks, but beat predicting no change between like cases. Against 36 measured valence offsets at insulators, HSE06 was 0.73 eV off on average (36% of their size), mostly too low. That missed our marks, but beat predicting no change between like cases. HSE06's isotropic hyperfine couplings were a median of 22% from 9 measured ones. That missed our marks, but beat predicting no change between like cases."], "members": [{"member": "5.6 Å into the 4H-SiC from interface 1, 4H-SiC(1-100) under SiO₂ (at C93, which was bonded to four Si)", "HSE06": 4.55, "HISS": 4.71, "r²SCAN": 4.66}, {"member": "1.9 Å into the 4H-SiC from interface 1, 4H-SiC(1-100) under SiO₂ (at C130, which was bonded to four Si)", "HSE06": 4.01, "HISS": 4.12, "r²SCAN": 4.11}, {"member": "0.7 Å into the 4H-SiC from interface 1, 4H-SiC(1-100) under SiO₂ (at C143, which was bonded to four Si)", "note": "In HSE06 these atoms have left their sites in the clean stack, by up to 2.1 Å: in charge +4 and +3, O242; in charge +2, +1 and 0, Si169 and O242. The energies and levels of such a charge include that rearrangement.", "HSE06": 3.52, "HISS": 3.62, "r²SCAN": 3.6}, {"member": "0.2 Å into the amorphous SiO₂ from interface 1, 4H-SiC(1-100) under SiO₂ (at C155, which was bonded to three Si and one O)", "note": "In r²SCAN the search found a lower electronic state for charge +2, whose energy is given without a relaxation of its own. In HSE06 these atoms have left their sites in the clean stack, by up to 1.7 Å: in charge +2, O200. The energies and levels of such a charge include that rearrangement.", "HSE06": 0.58, "HISS": 0.53, "r²SCAN": 0.54}], "agreement": {"margin": 0.05, "all methods": {"on_each_member's_sign": {"agree": 4, "disagree": 0}, "on_each_pair's_order": {"agree": 6, "disagree": 0}}, "HISS against HSE06": {"on_each_member's_sign": {"agree": 4, "disagree": 0}, "on_each_pair's_order": {"agree": 6, "disagree": 0}, "mean_difference": 0.08, "mean_absolute_difference_as_percent_of_the_mean_size": 3.3, "mean_absolute_difference_in_changes_between_members_as_percent_of_their_mean_size": 5.2}, "r²SCAN against HSE06": {"on_each_member's_sign": {"agree": 4, "disagree": 0}, "on_each_pair's_order": {"agree": 6, "disagree": 0}, "mean_difference": 0.0625, "mean_absolute_difference_as_percent_of_the_mean_size": 2.6, "mean_absolute_difference_in_changes_between_members_as_percent_of_their_mean_size": 3.8}}}]}